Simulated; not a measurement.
{"step": "Mo(NH3)Br3* → MoBr3* + NH3*", "face": "β-Mo₂N(001)", "about": "Part of a network of reactions for the thermal atomic layer deposition of Mo2N on itself. The slab was cut from the crystal at rev-vdW-DF2's lattice (a = 4.244, c = 7.987 Å), and is 10.3 Å thick, with its lowest 67% of atoms held and Mo and N outermost. In rev-vdW-DF2 it had the lowest surface energy of 12 endings with the film's own formula, of 8 low-index faces that aren't polar, each in its smallest cell. In rev-vdW-DF2's tests of this slab with Cl, CO and an adatom, a finer k-mesh than the energies' moved an energy of adsorption by up to 0.03 eV (1.3%), a wider cell (where the site was the same) by 0.01 eV (0.4%), and more held layers by 0.01 eV (0.6%), where the percentages are of those energies' mean size. In rev-vdW-DF2 3.5% of the bulk crystal's phonon modes are imaginary, down to 125i cm⁻¹, so it may distort, though this slab didn't. By that functional's static energies this ending would take up more N wherever the film is stable, so a lone fragment here binds to a face that would probably be partly covered. Vibrations are taken on a rigid slab, so by the reduced mass the stretch of a bond to one of its N, other than H's, can be a quarter or more too low. The film is taken to be this form of the crystal, though it may grow in another, or be amorphous.", "method": "Plane-wave PAW DFT in our DFT code. rev-vdW-DF2 made the structures and vibrations, from starts that learned potentials proposed, and r²SCAN+rVV10, optB88-vdW and RPBE are single points on those structures. optB88-vdW is close kin to rev-vdW-DF2, so their agreement shows little, and RPBE has no dispersion, so it binds large fragments too weakly. A star marks what is adsorbed. Each fragment is alone in its cell on a clean face, where a film that grows is crowded and rough. Energies are electronic, with no zero-point energy unless they say so. The slab is Mo72N36, with its lowest 72 atoms held, in a cell of 1.08 nm² by 27.5 Å, with a dipole correction. Its k-mesh is 2×2 shifted for structures and 3×3 shifted for energies, which are extrapolated from a Gaussian smearing of 0.2 eV. Each energy had a search for lower electronic states. rev-vdW-DF2's also tested for a magnet, and the other methods have spin only where it found one. Wavenumbers are with the slab held still, so by the reduced mass the stretch of a bond to one of its atoms is too low, by up to about half where that atom is much the lighter. Reactants and products are each at their lowest found, and apart, from runs that aren't among those timed here. Atoms count as bonded within 1.22 times the sum of their covalent radii plus 0.1 Å, and hollows of different stacking aren't told apart.", "search": "The learned potential PET-MAD began 18 scans and 40 guesses with the bonds half made, and refined the lowest, which it also tried at 24 other places. Another learned potential climbed from 32 copies of the lowest tops. A second search began from a low pose of Mo(NH3)Br3* that DFT had relaxed, and DFT also tried pulling that apart. DFT tried 1 of the lowest paths, and a lower one may exist. Moves between sites and conformers are taken to be faster than the step. One calculator jumped between all these structures, which is the likely cause of any warning on its trajectory's energy.", "known_errors": ["Against 15 barriers of small molecules on Ru, Rh, Ir and NiAl, derived from measurements (three are those of functionals that match molecular beams, one of them RPBE), the mean absolute error was 0.41 eV (46% of the mean size) in rev-vdW-DF2, 0.50 (55%) in r²SCAN+rVV10, 0.35 (39%) in optB88-vdW and 0.16 (18%) in RPBE. On average rev-vdW-DF2 put the 7 from the gas 0.56 eV (77%) too low, the 5 splittings on the surface 0.29 eV (31%) too low and the 3 recombinations 0.28 eV (22%) too high. In rev-vdW-DF2, 29 differences between them of over 0.2 eV (0.87 on average) were 58% off, and 86% had the right sign. So rev-vdW-DF2 missed our pass mark (0.2 eV and 25%, with differences under 50% off and 85% right in sign). RPBE met it. Trends between faces are barely tested. No measured case had a halogen, a precursor or a large ligand, or was on Mo or a silicide.", "In all 26 whole reactions that were checked against tabulated enthalpies (of metal halides, carbonyls and RuO₄), all four methods put the way from the gaseous precursor to the film too far uphill, by a mean 1.6 to 1.9 eV a molecule (47% to 57% of the mean size). Their spread doesn't show this error, and how it's shared among the steps is unknown.", "A random 162 steps were searched again on PET-MAD alone, about three times as hard and from another seed. In rev-vdW-DF2 its top was over 0.1 eV lower (about 14% of a typical barrier) in 24, and that much higher in 11. Only 10 of the lower ones were converged saddles that lead to the products, and those were at most 0.5 eV lower.", "As a test of the program alone, VASP made r²SCAN+rVV10 single points on the same structures for 1099 steps of smaller fragments without spin. Its barriers differed from our DFT code's by a mean 0.004 eV (0.6% of their mean size), and by at most 0.03."], "outcome": "The top is a saddle that was converged on DFT's forces, with a negative curvature along its mode. DFT relaxations from its two sides gave the structures before and after it. Those could stop at 0.05 eV/Å, so either may be a shelf and no true minimum.", "top_above_the_reactants_eV": {"rev-vdW-DF2": 0.36, "r²SCAN+rVV10": 0.32, "optB88-vdW": 0.53, "RPBE": 0.56, "range": "0.24 eV, 54% of their mean size (0.21 eV without RPBE)"}, "rates": {"about": "By transition-state theory, at kT/h over the highest in free energy of the top and the two sides, with no tunnelling, diffusion or count of equivalent paths. Where two fragments meet, a constant is per site, and is to be multiplied by both coverages. The adsorbate's atoms vibrate harmonically on a rigid slab, with imaginary modes and those under 50 cm⁻¹ raised to that, which understates the entropy of what is loosely bound.", "°C": [200, 300, 400], "forward": {"rev-vdW-DF2_zero_point_change_to_the_top_eV": -0.04, "rev-vdW-DF2_prefactor_over_the_top_at_300_°C_per_s": "5.1e+12", "log10_rate_constant_per_s": {"rev-vdW-DF2": [9.3, 9.9, 10.4], "r²SCAN+rVV10": [9.8, 10.3, 10.7], "optB88-vdW": [7.5, 8.5, 9.1], "RPBE": [7.1, 8.1, 8.8], "range": [2.7, 2.2, 1.9], "range_without_RPBE": [2.3, 1.8, 1.6]}}}, "in_rev-vdW-DF2": {"apart": {"Mo(NH3)Br3*": "Mo to 1 Mo; Br to 1 Mo (×3)", "NH3*": "N to 1 Mo"}, "along_the_path": {"before": {"eV_against_the_top_on_the_structures_mesh": -0.05, "parting_Mo1–N5_Å": 2.3, "bonded": "Mo to 4 Mo; Br to 1 Mo (×3); N to 1 Mo"}, "top": {"eV_against_the_top_on_the_structures_mesh": 0.0, "parting_Mo1–N5_Å": 2.54, "bonded": "Mo to 4 Mo; Br to 1 Mo (×3); N to 1 Mo"}, "after": {"eV_against_the_top_on_the_structures_mesh": -0.81, "parting_Mo1–N5_Å": 3.05, "bonded": "Mo to 5 Mo; Br to 1 Mo (×2); Br to 3 Mo; N to 1 Mo"}}, "at_the_top": {"bonds_to_the_slab_Å": {"Mo1–Mo(s)": [2.7, 2.85, 2.89, 2.91], "Br2–Mo(s)": [2.67], "Br3–Mo(s)": [2.67], "Br4–Mo(s)": [2.63], "N5–Mo(s)": [2.4]}, "own_bonds_Å": {"Mo1–Br2": 2.56, "Mo1–Br3": 2.56, "Mo1–Br4": 2.6, "Mo1–N5": 2.54, "N5–H6": 1.03, "N5–H7": 1.03, "N5–H8": 1.04}, "bader_charge_e": -0.76, "bader_charges_e": {"Mo1": 0.73, "Br2": -0.52, "Br3": -0.52, "Br4": -0.5, "N5": -1.13, "H6": 0.4, "H7": 0.4, "H8": 0.37}, "work_function_eV": {"clean": 4.15, "with_it": 3.94}, "d_band_centre_of_the_bonded_atoms_when_clean_eV": -0.3, "moment_of_the_cell_μB": 1.33, "largest_move_of_a_slab_atom_Å": 0.13, "wavenumbers_cm-1": "161i 46 53 56 91 99 111 116 124 127 142 160 183 189 231 272 492 626 1176 1539 1554 3034 3310 3392", "structure_Å": "Mo1 0.00 0.00 1.69; Br2 1.86 1.63 2.36; Br3 -1.65 -1.83 2.38; Br4 -1.76 1.80 2.36; N5 1.74 -1.79 2.15; H6 1.06 -2.31 2.73; H7 2.27 -1.13 2.74; H8 2.42 -2.49 1.80; Mo(s) -1.44 -1.60 -0.27; Mo(s) 1.58 1.40 -0.28; Mo(s) -1.39 1.34 -0.20; Mo(s) 1.48 -1.52 -0.21"}}, "notes": ["MoBr3* has no energy, as it relaxed to MoBr2* + Br*.", "Past the top further bonds part, to give MoBr2* + NH3* + Br*, so the path doesn't end at the equation's products, and any backward rate follows only from detailed balance."], "doubts": ["Some of these results are doubtful; see the notes after them."], "notes_on_the_results": {"doubts": ["Mo(NH3)Br3* has a moment in r²SCAN+rVV10 that differs from rev-vdW-DF2's by over 2 μB, so that energy may include the slab's own magnetism.", "NH3* had the program's warning on its electronic state: density in vacuum.", "The top has a moment in r²SCAN+rVV10 that differs from rev-vdW-DF2's by over 2 μB, so that energy may include the slab's own magnetism."]}, "run_times": ["a search for a fragment's poses with the learned potential PET-MAD (116 atoms): 1,261 s on 16 vCPUs (Intel Xeon).", "a search for a step's saddles with the learned potential PET-MAD, 2 runs (116 atoms): 2,572 to 2,596 s each on 16 vCPUs (AMD EPYC, Intel Xeon).", "rev-vdW-DF2 search for a saddle and its ends in our DFT code, with the learned potential PET-MAD choosing the steps, 3 runs (116 atoms): 1,670 to 29,682 s each on 16 vCPUs (AMD EPYC, Intel Xeon).", "rev-vdW-DF2 relaxation of a slab in our DFT code (108 atoms): 56 s on 16 vCPUs (AMD EPYC).", "rev-vdW-DF2 single point on a slab in our DFT code, with a search for lower electronic states, 2 runs (108 atoms): 31 to 1,487 s each on 16 vCPUs (AMD EPYC, Intel Xeon).", "r²SCAN+rVV10 single point on a slab in our DFT code, with a search for lower electronic states (108 atoms): 227 s on 16 vCPUs (AMD EPYC).", "optB88-vdW single point on a slab in our DFT code, with a search for lower electronic states (108 atoms): 95 s on 16 vCPUs (Intel Xeon).", "RPBE single point on a slab in our DFT code, with a search for lower electronic states (108 atoms): 122 s on 16 vCPUs (Intel Xeon).", "searches for saddles and their ends with a learned potential, and not DFT (116 atoms): 25 s on one shared H100.", "rev-vdW-DF2 single point on a slab in our DFT code, with a search for lower electronic states (116 atoms): 276 s on 32 vCPUs (Intel Xeon).", "r²SCAN+rVV10 single point on a slab in our DFT code, with a search for lower electronic states (116 atoms): 1,087 s on 32 vCPUs (Intel Xeon).", "optB88-vdW single point on a slab in our DFT code, with a search for lower electronic states (116 atoms): 670 s on 32 vCPUs (Intel Xeon).", "RPBE single point on a slab in our DFT code, with a search for lower electronic states (116 atoms): 687 s on 32 vCPUs (Intel Xeon).", "rev-vdW-DF2 force constants of an adsorbate by finite differences in our DFT code, 2 runs (116 atoms): 719 to 1,403 s each on 16 vCPUs (AMD EPYC)."]}